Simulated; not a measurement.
{"formula": "Nb2Ru5Si", "space_group": "Pbam", "property": "optical response and colour of a metal", "method": {"name": "r²SCAN", "program": "dft", "known_error": "In our tests on 21 metals, its reflectance near 633 nm missed the measured one by 4 percentage points in the median, but by 19 to 28 in copper, TiN and AuAl₂, and in an earlier test by 38 in VN."}, "notes": ["The spectrum is that of independent particles, without local fields or spin–orbit coupling. The free electrons' damping isn't calculated, but taken as 0.1 eV. The transitions between bands are smeared by 0.1 eV, and their lifetimes, which would smooth peaks and dips, are left out.", "A reflectance is a flat surface's at normal incidence, and the colour is that of its mirror reflection in daylight. They and ε are means over polarisations. The film is free-standing and has that mean ε, and the sunlight is AM1.5G. The sphere is far smaller than the wavelength, and a value for a range is a mean over photon energy. The dip is the lowest clear local minimum from 390 to 750 nm, and its place is only rough.", "The lowest plasmon is taken as the first energy at which ε₁ rises through zero with an ε₂ under 2, or under 5 if that zero is sharp. The strongest peak of energy loss can lie far higher. Over 8 eV ε₁ often grazes zero, so the plasmon can be many eV wide, and another zero could have counted. Its energy hasn't been tested against measurement."], "structure": {"cell": {"a": 5.367, "b": 10.42, "c": 4.081}, "sites": [["Nb", "4g", 0.165, 0.1392, 0], ["Ru", "2b", 0, 0, 0.5], ["Ru", "4g", 0.176, 0.3934, 0], ["Ru", "4h", 0.0958, 0.7413, 0.5], ["Si", "2d", 0, 0.5, 0.5]], "relaxed_in": "r²SCAN", "starting_structure": "a guess, made by putting other elements into another crystal's structure, and relaxing or resizing it with learned potentials"}, "values": {"unscreened_plasma_energy_of_free_electrons_eV": 3.5, "least_unscreened_plasma_energy_over_polarisations_eV": 2.84, "polarisation_of_plasmon_and_onset": "along c", "lowest_plasmon_eV": 17.62, "interband_onset_eV": null, "reflectance_percent": {"450 nm": 61, "550 nm": 57, "633 nm": 54, "650 nm": 54}, "permittivity_at_633_nm": {"ε1": 19, "ε2": 28}, "dip_in_reflectance": {"wavelength_nm": 700, "reflectance_percent": 54}, "interband_ε2": {"0.5 eV": 64, "0.75 eV": 44, "1 eV": 34, "1.25 eV": 33, "1.5 eV": 29, "2 eV": 28, "3 eV": 36, "5 eV": 14}, "colour_CIELAB": {"L*": 80, "a*": -1, "b*": -4, "C*": 4}, "sunlight_absorbed_by_an_opaque_piece_percent": 41, "daylight_through_a_10_nm_film_percent": 12, "width_of_hyperbolic_range_eV": 0.0, "absorption_of_a_small_sphere_in_water_um2_per_um3": {"400 to 700 nm": 6.0, "700 to 1350 nm": 3.4}, "mean_interband_ε2_from_800_to_2500_nm": 38}, "ground_state": {"method": "r²SCAN", "program": "dft", "energy_above_hull_meV_per_atom": 0, "magnetic_order": "none"}, "notes_on_the_results": {"notes": ["The free electrons' plasma energy is 3.50 eV (3.7 along a, 2.8 along b and 3.8 along c). The plasmon is given for light polarised along c, where the crystal conducts best. That polarisation's ε₁ first rises through zero at 0.58 eV, but with an ε₂ of 35 that is too damped to count as a plasmon. The lowest zero that is sharp, or has little loss, is the plasmon at 17.62 eV.", "Up to 8 eV, the mean ε₂ of the transitions between bands has a local peak of 40 at 2.6 eV. For light polarised along c, the ε₂ of the transitions between bands is already over 1 at 0.3 eV, the lowest energy that is looked at, so no onset is given. A clear window, in which it stays under 1 just above the plasmon, is looked for only where the plasmon lies under 5 eV.", "At 633 nm, depending on the polarisation, it reflects 54% along a, 52% along b and 57% along c, a contrast of 5 points.", "The absorption of a small sphere of it in water has no strong, clear peak between 0.5 and 5 eV, but rises to 35 μm² per μm³ by 5 eV. The sphere's plasmon needs ε₁ near −3.5 and a small ε₂.", "From 0.35 eV to 1.04 eV, ε₁ is negative for one polarisation and positive for another, and that is the widest of several such stretches. But to count as hyperbolic it has to be larger in size than ε₂ in both, and no such range is 0.05 eV wide. Within that stretch it comes nearest at 0.68 eV, where ε is −21 + 58i along a, 11 + 63i along b and 12 + 32i along c."]}, "run_times": {"this_property": ["r²SCAN single point with independent-particle optics (16 atoms, 252 k-points, 126-point k-mesh for the optics, 253 bands, k·p interpolation between the k-points): 3.2 min on 4 vCPUs (AMD EPYC)."]}}